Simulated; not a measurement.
{"formula": "BaCu8P4", "space_group": "I4/m", "property": "Raman spectrum", "method": {"name": "harmonic modes at Γ, from force constants by perturbation theory in r²SCAN", "program": "The DFT code, with our own scripts for the modes and their symmetries", "known_error": "In our tests on 8 metals, half of 23 measured Raman lines were met within 2.1%, but three were 13 to 15% off."}, "notes": ["Only a few kinds of bond are examined in naming a mode's motion, so it may also stretch others.", "The lines' areas aren't calculated.", "The k-points can move a metal's low modes far: in our tests a denser mesh raised one by half in one metal, and made a large imaginary one real in another."], "caution": "Some of these results are doubtful; see the notes after them.", "values": {"lines_allowed_by_symmetry": 15, "strongest_line_cm-1": null, "strongest_line_percent_of_area": null, "strongest_line_efficiency_1e-9_per_cm_per_sr": null, "total_efficiency_1e-9_per_cm_per_sr": null, "lines": [{"frequency_cm-1": 80, "symmetry": "Ag", "kinetic_energy_and_motion": "Cu 96%"}, {"frequency_cm-1": 85, "symmetry": "Eg", "kinetic_energy_and_motion": "Cu 87%"}, {"frequency_cm-1": 92, "symmetry": "Bg", "kinetic_energy_and_motion": "Cu 97%"}, {"frequency_cm-1": 107, "symmetry": "Bg", "kinetic_energy_and_motion": "Cu 98%"}, {"frequency_cm-1": 123, "symmetry": "Ag", "kinetic_energy_and_motion": "Cu 96%"}, {"frequency_cm-1": 135, "symmetry": "Eg", "kinetic_energy_and_motion": "Cu 90%"}, {"frequency_cm-1": 144, "symmetry": "Ag", "kinetic_energy_and_motion": "Cu 85%, P 15%"}, {"frequency_cm-1": 146, "symmetry": "Bg", "kinetic_energy_and_motion": "Cu 70%, P 30%"}, {"frequency_cm-1": 174, "symmetry": "Ag", "kinetic_energy_and_motion": "Cu 87%"}, {"frequency_cm-1": 188, "symmetry": "Bg", "kinetic_energy_and_motion": "Cu 90%"}, {"frequency_cm-1": 267, "symmetry": "Eg", "kinetic_energy_and_motion": "P 77%, Cu 23%; stretches Cu–P"}, {"frequency_cm-1": 292, "symmetry": "Ag", "kinetic_energy_and_motion": "P 79%, Cu 21%; stretches Cu–P"}, {"frequency_cm-1": 300, "symmetry": "Bg", "kinetic_energy_and_motion": "P 68%, Cu 32%; stretches Cu–P"}, {"frequency_cm-1": 357, "symmetry": "Bg", "kinetic_energy_and_motion": "P 87%; stretches Cu–P"}, {"frequency_cm-1": 360, "symmetry": "Ag", "kinetic_energy_and_motion": "P 86%; stretches Cu–P"}], "optical_modes_by_where_symmetry_allows_them": {"Raman": "6Ag + 6Bg + 3Eg", "infrared": "3Au + 6Eu", "neither Raman nor infrared": "3Bu"}}, "structure": {"cell": {"a": 10.145, "c": 3.835}, "sites": [["Ba", "2a", 0, 0, 0], ["Cu", "8h", 0.0128, 0.3664, 0], ["Cu", "8h", 0.2286, 0.6604, 0], ["P", "8h", 0.233, 0.4235, 0]], "relaxed_in": "r²SCAN", "starting_structure": "a measured one from the Crystallography Open Database"}, "ground_state": {"method": "r²SCAN", "program": "dft", "energy_above_hull_meV_per_atom": 0, "magnetic_order": "none"}, "notes_on_the_results": {"notes": ["In r²SCAN the crystal has no gap, so any laser would be in resonance.", "A separate calculation of its harmonic spectrum, by frozen waves, found no imaginary mode at its own wavevectors."]}, "run_times": {"this_property": ["r²SCAN DFPT Γ-point phonons with their ground state (13 atoms, 648 k-points): 4.6 h on 16 vCPUs (Intel Xeon)."]}}